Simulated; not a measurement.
{"formula": "Sr2Ga7Sn", "space_group": "P-4m2", "property": "Bader charges", "method": {"name": "r²SCAN, with Bader's analysis of the density", "program": "our DFT code", "known_error": "In our tests on over 100 crystals, our DFT code's and VASP's mean charges of an element differed by 0.01 e in the median, and by about 0.3 e at most, in perchlorates, where our DFT code's match a calculation with all the electrons."}, "notes": ["Sites are numbered by element in the order of the structure's list, and are given only where an element's atoms differ by 0.05 e or more.", "A Bader charge is not an oxidation state: in a salt it's usually smaller, and in an alloy it also counts how the atoms share the space.", "Our own script averages the atoms' charges, and gives any maximum of the density on a bond between two like atoms of a non-metal or metalloid to those atoms.", "Electrons between the atoms, as in an electride, count as an atom's unless the density has a maximum there.", "The values leave out spin–orbit coupling.", "The remaining notes are on the crystal's structure and ground state.", "r²SCAN puts grey tin, the reference for Sn, about 0.1 eV per atom too far below white tin, the metal (against the real difference in Mehl et al., arXiv:2010.07168). So a metal's formation energy can be about 0.1 eV too high for each Sn atom, as our fit to measured intermetallics also finds, with a wide scatter. That changes its energy above the hull only where elemental Sn is a competing phase."], "values": {"mean_charges_e": {"Sr": 1.4, "Ga": -0.36, "Sn": -0.31}, "charges_of_unlike_sites_e": {"Ga1": -0.3, "Ga2": -0.3, "Ga3": -0.28, "Ga4": -0.39, "Ga5": -0.41}, "mean_basin_volumes_Å3": {"Sr": 20.0, "Ga": 22.2, "Sn": 27.8}}, "structure": {"cell": {"a": 4.577, "c": 10.643}, "sites": [["Sr", "2g", 0, 0.5, 0.2388], ["Ga", "1a", 0, 0, 0], ["Ga", "1b", 0.5, 0.5, 0], ["Ga", "1c", 0.5, 0.5, 0.5], ["Ga", "2g", 0, 0.5, 0.6412], ["Ga", "2g", 0, 0.5, 0.8759], ["Sn", "1d", 0, 0, 0.5]], "relaxed_in": "r²SCAN", "starting_structure": "a calculated one from the Alexandria database"}, "ground_state": {"method": "r²SCAN", "program": "our DFT code", "energy_above_hull_meV_per_atom": 39, "magnetic_order": "none"}, "run_times": {"this_property": ["Our DFT code, r²SCAN single point with Bader charges (10 atoms, 384 k-points): 35 s on 4 vCPUs (AMD EPYC)."]}}